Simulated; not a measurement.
{"formula": "GdAlO3", "space_group": "R-3c", "property": "shifts of the vibrations at Γ with pressure", "method": {"name": "harmonic modes at Γ, from force constants by displacements in r²SCAN, in cells with 2% less and more volume, with the shape and atoms relaxed, in the same magnetic order", "program": "The DFT code, with our own scripts for the modes and their slopes", "known_error": "We haven't tested a magnet's slopes against measurement, but in 14 insulators without moments, half of 62 measured slopes, all under 10 cm⁻¹ per GPa, were met within 0.4."}, "notes": ["A Grüneisen parameter is −d ln ν/d ln V, and a slope is that times the frequency over the bulk modulus, both at zero pressure and 0 K.", "Under 50 cm⁻¹ neither a Grüneisen parameter nor a slope counts as a value, since a small error in the forces can change them much.", "In our tests, two codes' Grüneisen parameters differed by up to 0.15 for lines above 170 cm⁻¹, and mostly by up to 0.4 for those from 90 to 150, and none under 90 was compared. For a line near 90 cm⁻¹ that pressure softens fast, they were −5.9 and −4.4.", "Polar modes are taken at their transverse frequencies.", "The remaining notes are on the crystal's structure and ground state.", "The gap in r²SCAN is typically 20 to 30% too narrow, by our tests.", "r²SCAN can choose the wrong magnetic order, or give one to a crystal that really has none."], "structure": {"cell": {"a": 5.29, "c": 12.74}, "sites": [["Gd", "6a", 0, 0, 0.25], ["Al", "6b", 0, 0, 0], ["O", "18e", 0.4347, 0, 0.25]], "relaxed_in": "r²SCAN", "starting_structure": "a calculated one from the Open Quantum Materials Database"}, "values": {"highest_mode_slope_cm-1_per_GPa": 5.5, "highest_mode_gruneisen_parameter": 1.49, "least_gruneisen_parameter_of_modes_from_50_cm-1": 0.22, "modes": [{"frequency_cm-1": 39, "symmetry": "Eg", "allowed_in": "Raman", "gruneisen_parameter": null, "slope_cm-1_per_GPa": null, "kinetic_energy_and_motion": "O 70%, Gd 30%"}, {"frequency_cm-1": 102, "symmetry": "A2g", "allowed_in": "neither Raman nor infrared", "gruneisen_parameter": 4.2, "slope_cm-1_per_GPa": 2.0, "kinetic_energy_and_motion": "Gd 99%"}, {"frequency_cm-1": 109, "symmetry": "A2u", "allowed_in": "infrared", "gruneisen_parameter": 7.7, "slope_cm-1_per_GPa": 4.0, "kinetic_energy_and_motion": "O 58%, Gd 31%"}, {"frequency_cm-1": 185, "symmetry": "Eg", "allowed_in": "Raman", "gruneisen_parameter": 0.4, "slope_cm-1_per_GPa": 0.3, "kinetic_energy_and_motion": "Gd 70%, O 30%"}, {"frequency_cm-1": 189, "symmetry": "Eu", "allowed_in": "infrared", "gruneisen_parameter": 2.36, "slope_cm-1_per_GPa": 2.1, "kinetic_energy_and_motion": "O 60%, Gd 26%"}, {"frequency_cm-1": 317, "symmetry": "Eu", "allowed_in": "infrared", "gruneisen_parameter": 1.13, "slope_cm-1_per_GPa": 1.7, "kinetic_energy_and_motion": "O 81%"}, {"frequency_cm-1": 333, "symmetry": "A1g", "allowed_in": "Raman", "gruneisen_parameter": 0.22, "slope_cm-1_per_GPa": 0.3, "kinetic_energy_and_motion": "O 100%"}, {"frequency_cm-1": 428, "symmetry": "A2u", "allowed_in": "infrared", "gruneisen_parameter": 0.99, "slope_cm-1_per_GPa": 2.0, "kinetic_energy_and_motion": "Al 66%, O 33%"}, {"frequency_cm-1": 450, "symmetry": "Eu", "allowed_in": "infrared", "gruneisen_parameter": 1.36, "slope_cm-1_per_GPa": 2.9, "kinetic_energy_and_motion": "Al 56%, O 44%; stretches Al–O"}, {"frequency_cm-1": 461, "symmetry": "A2g", "allowed_in": "neither Raman nor infrared", "gruneisen_parameter": 1.0, "slope_cm-1_per_GPa": 2.2, "kinetic_energy_and_motion": "O 99%"}, {"frequency_cm-1": 463, "symmetry": "A1u", "allowed_in": "neither Raman nor infrared", "gruneisen_parameter": 0.93, "slope_cm-1_per_GPa": 2.1, "kinetic_energy_and_motion": "O 89%"}, {"frequency_cm-1": 496, "symmetry": "Eg", "allowed_in": "Raman", "gruneisen_parameter": 2.46, "slope_cm-1_per_GPa": 5.8, "kinetic_energy_and_motion": "O 100%; stretches Al–O"}, {"frequency_cm-1": 500, "symmetry": "Eu", "allowed_in": "infrared", "gruneisen_parameter": 1.5, "slope_cm-1_per_GPa": 3.6, "kinetic_energy_and_motion": "Al 98%; stretches Al–O"}, {"frequency_cm-1": 511, "symmetry": "A1u", "allowed_in": "neither Raman nor infrared", "gruneisen_parameter": 1.11, "slope_cm-1_per_GPa": 2.7, "kinetic_energy_and_motion": "Al 89%"}, {"frequency_cm-1": 535, "symmetry": "Eg", "allowed_in": "Raman", "gruneisen_parameter": 1.06, "slope_cm-1_per_GPa": 2.7, "kinetic_energy_and_motion": "O 100%"}, {"frequency_cm-1": 639, "symmetry": "A2u", "allowed_in": "infrared", "gruneisen_parameter": 2.28, "slope_cm-1_per_GPa": 7.0, "kinetic_energy_and_motion": "O 89%; stretches Al–O"}, {"frequency_cm-1": 690, "symmetry": "Eu", "allowed_in": "infrared", "gruneisen_parameter": 1.89, "slope_cm-1_per_GPa": 6.2, "kinetic_energy_and_motion": "O 93%; stretches Al–O"}, {"frequency_cm-1": 775, "symmetry": "A2g", "allowed_in": "neither Raman nor infrared", "gruneisen_parameter": 1.49, "slope_cm-1_per_GPa": 5.5, "kinetic_energy_and_motion": "O 100%; stretches Al–O"}], "bulk_modulus_GPa": 210, "percent_change_of_axes_for_1_percent_of_volume": {"a": 0.32, "c": 0.37}}, "measured": ["Measured on GdAlO3 (perovskite, Pnma): bulk modulus 203 GPa (adiabatic aggregate value).", "Measured on GdAlO3 (Pnma): bulk modulus 203 GPa."], "ground_state": {"method": "r²SCAN", "program": "dft", "energy_above_hull_meV_per_atom": 10, "magnetic_order": "antiferromagnetic"}, "notes_on_the_results": {"notes": ["A separate calculation of its harmonic spectrum, by frozen waves, found no imaginary mode at its own wavevectors.", "The remaining notes are on the crystal's structure and ground state.", "The crystal lies 10 meV per atom above another structure of this formula, a measured one (COD 2014561) in space group Pnma."]}, "run_times": {"this_property": ["r²SCAN relaxation in a fixed cell, 5 runs (10 atoms, 7×7×7 k-mesh, spin-polarised): from 9 s (1 step) to 23 s (3 steps) on 16 vCPUs, summing to 63 s.", "r²SCAN finite-difference Γ-point phonons with their ground state, 3 runs (10 atoms, 108 k-points, spin-polarised): 40 to 62 s each on 16 vCPUs (AMD EPYC), summing to 2.6 min.", "Together these used 58 vCPU-minutes."]}}